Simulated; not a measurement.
{"formula": "LaAg3Au", "space_group": "I4mm", "property": "Mössbauer parameters", "of": {"nucleus": "197Au"}, "method": {"name": "r²SCAN", "program": "dft", "known_error": "Those of linear gold(I) were 11 to 38% too small, and those of square-planar gold(III) up to 1.9 mm/s off, most of all where the measured one is near zero."}, "notes": ["Spin–orbit coupling is left out, which can move the gradients at and beside Au. In our tests it moved some heavy elements' by next to nothing, and Bi's in Bi₂Se₃ by over half.", "The line was fitted to shifts from −1.47 to +2.45 mm/s, so one outside that range may be further off."], "values": {"sites": {"Au": {"isomer_shift_mm_per_s": null, "quadrupole_splitting_mm_per_s": -2.91, "Vzz_1e21_V_per_m2": -27.4, "asymmetry": 0, "Vzz_axis": "along c (towards a neighbouring Ag)"}}}, "structure": {"cell": {"a": 4.11, "c": 13.173}, "sites": [["La", "2a", 0, 0, 0], ["Ag", "2a", 0, 0, 0.3837], ["Ag", "4b", 0, 0.5, 0.241], ["Au", "2a", 0, 0, 0.5928]], "relaxed_in": "r²SCAN", "starting_structure": "a calculated one from the Alexandria database"}, "ground_state": {"method": "r²SCAN", "program": "dft", "energy_above_hull_meV_per_atom": 56, "magnetic_order": "none"}, "notes_on_the_results": {"notes": ["The parameters are for atoms at rest. Velocities are for the γ ray of 77.3 keV. The splitting has the sign of eQVzz, for the ground level's tabulated quadrupole moment Q of +547 mb (Stone, IAEA, INDC(NDS)-0833, 2021).", "At Au the isomer shift comes out as +5.83 mm/s.", "By Löwdin's projections in the DFT code, Au's d orbitals hold 9.65 electrons, and dxy + dx²−y² − (dxz + dyz)/2 − dz² is −0.02, with z along the axis of Vzz. These counts move charge from anions to cations, so they compare only between sites with like neighbours, and to about 0.03 electron. A positive imbalance makes Vzz more positive, but uneven p orbitals, which aren't counted, often outweigh it.", "The isomer shift is against a source in Pt, from the density at the nucleus by a straight line that is fitted to the measured shifts of 12 sites. It misses those by nearly a fifth of their range, so the shift isn't given as a value.", "The remaining notes are on the crystal's structure and ground state.", "Another structure of this formula, one from Alexandria in space group P2_1/m, lies 39 meV per atom below the crystal."]}, "run_times": {"this_property": ["r²SCAN single point with electric field gradients (5 atoms, 4,000 k-points): 76 s on 4 vCPUs (Intel Xeon).", "r²SCAN single point with electric field gradients on a coarser k-mesh as a check (5 atoms, 1,728 k-points): 2.8 min on 4 vCPUs (Intel Xeon).", "r²SCAN single point (5 atoms, 800 k-points): 29 s on 4 vCPUs (Intel Xeon).", "Together these used 18 vCPU-minutes."]}}